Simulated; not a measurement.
{"conductor": "Mo (bcc)", "space_group": "Im-3m (229)", "shape": "a free-standing (110) film", "atoms_in_the_bare_cut's_repeat": "Mo13", "nominal_thickness_nm_at_r²SCAN's_lattice": 2.9, "series": ["The (110) films of Mo (bcc)", "Conductors' bare films of about 3 nm in thickness"], "about": "The ballistic conductance counts the channels that are open along the current, with the atoms at rest. It's the most that this perfect periodic structure could pass, with ideal contacts, and isn't a resistivity: a real line conducts far less once it's longer than a mean free path, and roughness can scatter its surface's states most.", "method": "Plane-wave PAW DFT in VASP, in r²SCAN, PBEsol, RPBE and PBEsol+SOC, at 450 eV, with the datasets Mo_pv, about 15 Å of vacuum and no dipole correction. The structure is r²SCAN's, and in PBEsol and RPBE it's scaled evenly to that method's own bulk volume, without being relaxed again. PBEsol+SOC adds spin–orbit coupling to PBEsol's converged potential, without further self-consistency. The self-consistent run, which gives the work function, has a Gaussian smearing of 0.06 eV, and k-points that span 60 Å or more. In its fixed potential we took the bands and their slopes at 330 k-points in r²SCAN. Our own script then continued each level linearly across its cell of that mesh, found the chemical potential at 300 K, and averaged the number of open channels over the electrons' energies. The bulk's values are calculated likewise, along the same direction. The nominal thickness is that of a layer that holds the conductor's atoms at the bulk's mean volume for an atom. The excess energy is at 0 K, over as much of the bulk crystal as its atoms make. 1 fΩ m² is 10⁻¹⁵ Ω m², and one quantum is 77.5 µS.", "structure_found_by": "It's a flat cut through the crystal. It keeps r²SCAN's bulk lattice along its plane, in the shortest repeat. PBEsol relaxed all its atoms, both as cut and from a shaken start with no symmetry. The shaken one ended no lower, to within 6 meV, so r²SCAN then relaxed the other. Longer repeats and other packings weren't searched, so it needn't be the lowest form, and a real film might reconstruct or break up. r²SCAN's relaxation has 0.1 eV of smearing, and k-points that span 40 Å or more. With those it also tried a start with parallel moments and one with mixed signs. No moment of 0.1 μB stayed that lowers the cell by 3 meV, so the final runs start with no spin.", "tests": "Our sums gave free electrons' exact conductance within 1% in one, two and three dimensions, but they can miscount at a node or a small gap, usually upwards, unless the mesh there is very fine. Several metals' bulk conductances are within about 1% of those that a second code, our DFT code, gave by another method, and CoSi's and CuAl2's within 3%. A finer mesh moved most tested bulks' by at most about 1%. In seven films, of Cu, Ru, Mo, NiAl, MoP, CoSi and NbAs, a cutoff of 600 eV, 5 Å more vacuum, denser k-points or a finer mesh for the bands moved r²SCAN's conductance by at most 1.1%, its excess energy by 0.4% and its work function by 0.03 eV (0.7%). ", "lab_check": "The conductance hasn't been checked against measurements. The work functions missed our check, on 24 clean faces of ten elements, in films of 1.5 nm or more, against Derry, Kern and Worth's recommended values (as arXiv:1902.07811 quotes them). On average r²SCAN's were 0.28 eV (5.9%) off, PBEsol's 0.20 eV (4.2%) and RPBE's 0.41 eV (8.7%), mostly too low, where our mark was 5%. Their changes between faces were 38 to 43% off, against a mark of 35%, though about 89% had the right sign.", "results": {"r²SCAN": {"ballistic_conductance_along": {"[1-1-1]": {"in_quanta_of_2e2_over_h_per_nm_of_width": 46.4, "per_area_of_the_cross_section_per_fOhm_m2": 1.24, "the_bulk's_per_fOhm_m2": 1.2, "over_the_bulk's": 1.03, "quanta_with_the_chemical_potential_shifted_by_eV": {"-0.2": 43.6, "-0.1": 45.3, "+0.1": 48.2, "+0.2": 51.4}, "conductivity_over_the_bulk's_if_all_states_had_one_lifetime": 0.903}, "[001]": {"in_quanta_of_2e2_over_h_per_nm_of_width": 47.7, "per_area_of_the_cross_section_per_fOhm_m2": 1.27, "the_bulk's_per_fOhm_m2": 1.23, "over_the_bulk's": 1.03, "quanta_with_the_chemical_potential_shifted_by_eV": {"-0.2": 44.9, "-0.1": 47.4, "+0.1": 48.9, "+0.2": 51.3}, "conductivity_over_the_bulk's_if_all_states_had_one_lifetime": 0.933}}, "density_of_states_at_the_chemical_potential_per_eV_and_atom_of_the_conductor": 0.62, "the_bulk's_density_of_states": 0.543, "work_function_eV": 4.59, "excess_energy_eV_per_atom": 0.206, "excess_energy_per_nominal_surface_J_m2": 3.05}, "PBEsol": {"lengths_scaled_by": 0.992, "ballistic_conductance_along": {"[1-1-1]": {"in_quanta_of_2e2_over_h_per_nm_of_width": 49.2, "per_area_of_the_cross_section_per_fOhm_m2": 1.33, "the_bulk's_per_fOhm_m2": 1.29, "over_the_bulk's": 1.03, "quanta_with_the_chemical_potential_shifted_by_eV": {"-0.2": 46.0, "-0.1": 47.7, "+0.1": 52.2, "+0.2": 56.4}, "conductivity_over_the_bulk's_if_all_states_had_one_lifetime": 0.896}, "[001]": {"in_quanta_of_2e2_over_h_per_nm_of_width": 49.7, "per_area_of_the_cross_section_per_fOhm_m2": 1.34, "the_bulk's_per_fOhm_m2": 1.31, "over_the_bulk's": 1.02, "quanta_with_the_chemical_potential_shifted_by_eV": {"-0.2": 46.7, "-0.1": 48.9, "+0.1": 52.0, "+0.2": 55.8}, "conductivity_over_the_bulk's_if_all_states_had_one_lifetime": 0.914}}, "density_of_states_at_the_chemical_potential_per_eV_and_atom_of_the_conductor": 0.661, "the_bulk's_density_of_states": 0.584, "work_function_eV": 4.67, "excess_energy_eV_per_atom": 0.209, "excess_energy_per_nominal_surface_J_m2": 3.15}, "RPBE": {"lengths_scaled_by": 1.0062, "ballistic_conductance_along": {"[1-1-1]": {"in_quanta_of_2e2_over_h_per_nm_of_width": 47.4, "per_area_of_the_cross_section_per_fOhm_m2": 1.26, "the_bulk's_per_fOhm_m2": 1.22, "over_the_bulk's": 1.03, "quanta_with_the_chemical_potential_shifted_by_eV": {"-0.2": 43.8, "-0.1": 46.0, "+0.1": 49.9, "+0.2": 53.9}, "conductivity_over_the_bulk's_if_all_states_had_one_lifetime": 0.895}, "[001]": {"in_quanta_of_2e2_over_h_per_nm_of_width": 48.0, "per_area_of_the_cross_section_per_fOhm_m2": 1.27, "the_bulk's_per_fOhm_m2": 1.25, "over_the_bulk's": 1.02, "quanta_with_the_chemical_potential_shifted_by_eV": {"-0.2": 44.6, "-0.1": 47.2, "+0.1": 50.1, "+0.2": 52.8}, "conductivity_over_the_bulk's_if_all_states_had_one_lifetime": 0.914}}, "density_of_states_at_the_chemical_potential_per_eV_and_atom_of_the_conductor": 0.687, "the_bulk's_density_of_states": 0.602, "work_function_eV": 4.39, "excess_energy_eV_per_atom": 0.182, "excess_energy_per_nominal_surface_J_m2": 2.66}, "PBEsol+SOC": {"lengths_scaled_by": 0.992, "ballistic_conductance_along": {"[1-1-1]": {"in_quanta_of_2e2_over_h_per_nm_of_width": 48.7, "per_area_of_the_cross_section_per_fOhm_m2": 1.31, "the_bulk's_per_fOhm_m2": 1.28, "over_the_bulk's": 1.03, "quanta_with_the_chemical_potential_shifted_by_eV": {"-0.2": 45.4, "-0.1": 47.0, "+0.1": 51.6, "+0.2": 55.5}, "conductivity_over_the_bulk's_if_all_states_had_one_lifetime": 0.892}, "[001]": {"in_quanta_of_2e2_over_h_per_nm_of_width": 48.7, "per_area_of_the_cross_section_per_fOhm_m2": 1.31, "the_bulk's_per_fOhm_m2": 1.3, "over_the_bulk's": 1.01, "quanta_with_the_chemical_potential_shifted_by_eV": {"-0.2": 46.1, "-0.1": 47.8, "+0.1": 51.2, "+0.2": 54.8}, "conductivity_over_the_bulk's_if_all_states_had_one_lifetime": 0.905}}, "density_of_states_at_the_chemical_potential_per_eV_and_atom_of_the_conductor": 0.662, "the_bulk's_density_of_states": 0.583}}, "agreement_on_the_conductance_per_area": {"[1-1-1]": {"range_across_methods_as_percent_of_their_mean": 7, "it_is": "within 3% of the bulk's in at least one method"}, "[001]": {"range_across_methods_as_percent_of_their_mean": 5, "it_is": "within 3% of the bulk's in at least one method"}}, "inside_the_film": {"about": "In r²SCAN. The shares of the conductance along [1-1-1] weigh each state by its projections on the atoms' spheres, which favour d orbitals.", "layers": 13, "spacings_of_the_top_layers_in_the_bulk_and_here_A": [[2.23, 2.124], [2.23, 2.243], [2.23, 2.232]], "percent_of_the_conductance_by_layer_from_the_top": [["Mo", 12.1], ["Mo", 6.4], ["Mo", 6.9], ["Mo", 7.0], ["Mo", 6.9], ["Mo", 7.2], ["Mo", 7.0], ["Mo", 7.2], ["Mo", 6.9], ["Mo", 7.0], ["Mo", 6.9], ["Mo", 6.4], ["Mo", 12.1]]}, "structure_in_r²SCAN": {"repeat_A": [[2.7315, 0.0, 0.0], [-0.9105, 2.5753, 0.0]], "currents'_directions": {"[1-1-1]": [1.0, 0.0, 0.0], "[001]": [0.577, 0.816, 0.0]}, "atoms_A": [["Mo", 0.0, 0.0, 7.621], ["Mo", 0.91, 1.288, 9.745], ["Mo", 0.0, 0.0, 11.988], ["Mo", 0.91, 1.288, 14.22], ["Mo", 0.0, 0.0, 16.445], ["Mo", 0.91, 1.288, 18.672], ["Mo", 0.0, 0.0, 20.9], ["Mo", 0.91, 1.288, 23.128], ["Mo", 0.0, 0.0, 25.355], ["Mo", 0.91, 1.288, 27.58], ["Mo", 0.0, 0.0, 29.812], ["Mo", 0.91, 1.288, 32.055], ["Mo", 0.0, 0.0, 34.179]]}, "run_times": ["r²SCAN relaxation of a bulk crystal, in VASP, 2 runs (1 atoms): 13 to 24 s each on 16 vCPUs (AMD EPYC).", "r²SCAN bands of a bulk crystal, in VASP (1 atoms): 185 s on 16 vCPUs (AMD EPYC).", "PBEsol relaxation of a bulk crystal, in VASP, 2 runs (1 atoms): 6 to 12 s each on 16 vCPUs (AMD EPYC).", "PBEsol bands of a bulk crystal, in VASP (1 atoms): 104 s on 16 vCPUs (AMD EPYC).", "RPBE relaxation of a bulk crystal, in VASP, 2 runs (1 atoms): 9 to 10 s each on 16 vCPUs (AMD EPYC).", "RPBE bands of a bulk crystal, in VASP (1 atoms): 79 s on 16 vCPUs (AMD EPYC).", "PBEsol bands with spin–orbit coupling of a bulk crystal, in VASP (1 atoms): 336 s on 16 vCPUs (AMD EPYC).", "PBEsol relaxation of a film, in VASP, 2 runs (13 atoms): 993 to 2,656 s each on 16 vCPUs (AMD EPYC).", "r²SCAN relaxation of a film, in VASP (13 atoms): 4,525 s on 16 vCPUs (AMD EPYC).", "r²SCAN single point of a film, in VASP, 2 runs (13 atoms): 2,242 to 5,981 s each on 16 vCPUs (AMD EPYC).", "r²SCAN bands of a film, in VASP (13 atoms): 3,092 s on 16 vCPUs (AMD EPYC).", "r²SCAN single point of a bulk crystal, in VASP (1 atoms): 61 s on 16 vCPUs (AMD EPYC).", "PBEsol bands of a film, in VASP (13 atoms): 1,676 s on 16 vCPUs (AMD EPYC).", "PBEsol single point of a bulk crystal, in VASP (1 atoms): 27 s on 16 vCPUs (AMD EPYC).", "RPBE bands of a film, in VASP (13 atoms): 2,065 s on 16 vCPUs (AMD EPYC).", "RPBE single point of a bulk crystal, in VASP (1 atoms): 32 s on 16 vCPUs (AMD EPYC).", "PBEsol bands with spin–orbit coupling of a film, in VASP (13 atoms): 5,732 s on 16 vCPUs (AMD EPYC)."]}